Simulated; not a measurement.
{"formula": "Sr2MgCuZn2", "space_group": "Ibam", "property": "Bader charges", "method": {"name": "r²SCAN, with Bader's analysis of the density", "program": "our DFT code", "known_error": "In our tests on over 100 crystals, our DFT code's and VASP's mean charges of an element differed by 0.01 e in the median, and by about 0.3 e at most, in perchlorates, where our DFT code's match a calculation with all the electrons."}, "notes": ["A Bader charge is not an oxidation state: in a salt it's usually smaller, and in an alloy it also counts how the atoms share the space.", "Our own script averages the atoms' charges, and gives any maximum of the density on a bond between two like atoms of a non-metal or metalloid to those atoms.", "Electrons between the atoms, as in an electride, count as an atom's unless the density has a maximum there."], "structure": {"cell": {"a": 7.044, "b": 14.032, "c": 6.362}, "sites": [["Sr", "8j", 0.2152, 0.3348, 0], ["Mg", "4a", 0, 0, 0.25], ["Cu", "4b", 0.5, 0, 0.25], ["Zn", "8j", 0.2224, 0.5841, 0]], "relaxed_in": "r²SCAN", "starting_structure": "a calculated one from the Alexandria database"}, "values": {"mean_charges_e": {"Sr": 1.25, "Mg": 1.15, "Cu": -0.58, "Zn": -1.53}, "mean_basin_volumes_Å3": {"Sr": 24.2, "Mg": 11.5, "Cu": 19.7, "Zn": 38.8}}, "ground_state": {"method": "r²SCAN", "program": "our DFT code", "energy_above_hull_meV_per_atom": 62, "magnetic_order": "none"}, "run_times": {"this_property": ["Our DFT code, r²SCAN single point with Bader charges (12 atoms, 320 k-points): 22 s on 16 vCPUs (Intel Xeon)."]}}